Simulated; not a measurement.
{"formula": "Rh(NH3)3Cl3", "space_group": "P2_1/m", "property": "Bader charges", "method": {"name": "r²SCAN+rVV10, with Bader's analysis of the density", "program": "our DFT code", "known_error": "In our tests on over 100 crystals, our DFT code's and VASP's mean charges of an element differed by 0.01 e in the median, and by about 0.3 e at most, in perchlorates, where our DFT code's match a calculation with all the electrons."}, "notes": ["A Bader charge is not an oxidation state: in a salt it's usually smaller, and in an alloy it also counts how the atoms share the space.", "Our own script averages the atoms' charges, and gives any maximum of the density on a bond between two like atoms of a non-metal or metalloid to those atoms.", "The remaining notes are on the crystal's structure and ground state.", "In a crystal of molecules, the gap in r²SCAN+rVV10 was typically 35 to 45% narrower than by G₀W₀ in our tests."], "values": {"mean_charges_e": {"Rh": 1.11, "N": -1.09, "H": 0.44, "Cl": -0.61}, "mean_basin_volumes_Å3": {"Rh": 12.9, "N": 13.4, "H": 3.2, "Cl": 29.0}}, "structure": {"cell": {"a": 5.397, "b": 9.775, "c": 6.46, "beta": 94.13}, "sites": [["Rh", "2e", 0.0099, 0.25, 0.2855], ["N", "2e", 0.1949, 0.25, 0.0195], ["N", "4f", 0.245, 0.0995, 0.4043], ["H", "2e", 0.066, 0.25, 0.8953], ["H", "4f", 0.2155, 0.0111, 0.3217], ["H", "4f", 0.2188, 0.0765, 0.5557], ["H", "4f", 0.305, 0.1658, 0.009], ["H", "4f", 0.4279, 0.1245, 0.396], ["Cl", "2e", 0.7979, 0.25, 0.5971], ["Cl", "4f", 0.2549, 0.5764, 0.8596]], "relaxed_in": "r²SCAN+rVV10", "starting_structure": "a measured one from the Crystallography Open Database"}, "ground_state": {"method": "r²SCAN+rVV10", "program": "our DFT code", "energy_above_hull_meV_per_atom": 0, "magnetic_order": "none"}, "notes_on_the_results": {"notes": ["The remaining notes are on the crystal's structure and ground state.", "Its volume ends 5% smaller than in the measured structure from which it began. The calculation leaves out thermal and zero-point expansion."]}, "run_times": {"this_property": ["Our DFT code, r²SCAN+rVV10 single point with Bader charges (32 atoms, 120 k-points): 22 s on 16 vCPUs (Intel Xeon)."]}}